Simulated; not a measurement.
{"formula": "K4AmP2S8", "space_group": "Ibam", "property": "magnetic ground state among collinear orders", "method": {"name": "r²SCAN+rVV10", "program": "dft", "known_error": "On compounds of Ce, Yb and the actinides in our tests, it told rightly whether a magnet has a net moment or is an antiferromagnet in 29 of 41, and gave moments to 30 of 43 that have no magnetic order."}, "notes": ["The moments are spins alone, and a site's is that within a sphere whose radius is about 0.4 of its atom's shortest bond.", "The values with spin–orbit coupling rest on a further run, with no atom moved and the spins started along c. All the others leave it out.", "Nearly all the compounds of Am from which the hull is built are copies of like elements' compounds, so a missing competing phase is likelier than usual.", "A partly filled 5f shell has several states in r²SCAN, and a calculation can end in one that is up to 0.1 eV per atom above the lowest, with another gap and another ranking of the magnetic orders. In our tests against measurement, r²SCAN bound trivalent americium too weakly, by about 0.8 eV for each Am atom, and tetravalent by 0.4. So it can make americium divalent where it really isn't.", "The moments on americium are the spins alone, without the orbital moment. In trivalent americium, the usual kind, the orbital moment cancels the spin, so americium may really have no moment.", "r²SCAN puts the filled 5f levels of americium too high and the empty ones too low, so the real gap may be much wider than r²SCAN's.", "With spin–orbit coupling a gap in r²SCAN+rVV10 is usually too narrow, so it needn't be nearer the real one than the gap without."], "caution": "Some of these results are doubtful; see the notes after them.", "values": {"magnetic_order": "antiferromagnetic", "kind_of_order_is_decided_in_this_method": false, "net_moment_μB_per_formula_unit": 0.0, "site_moments_μB": {"Am": [6.55, -6.55]}, "with_spin_orbit": {"sizes_of_spin_moments_μB": {"Am": 6.35}}, "without_it_on_the_same_k_points": {"sizes_of_spin_moments_μB": {"Am": 6.55}}, "list_of_orders": [{"order": "spins opposed in all of the Am–Am pairs at 4.83 Å, none at 8.70 Å and none at 9.98 Å", "energy_meV_per_magnetic_atom": -0.7}, {"order": "the ground state's order (spins opposed in all of the Am–Am pairs at 4.83 Å, none at 8.70 Å and all at 9.98 Å)", "energy_meV_per_magnetic_atom": -0.7}, {"order": "spins opposed in all of the Am–Am pairs at 4.83 Å, all at 8.70 Å and half at 9.98 Å", "energy_meV_per_magnetic_atom": -0.7}, {"order": "spins opposed in half of the Am–Am pairs at 4.83 Å, none at 8.70 Å and half at 9.98 Å", "energy_meV_per_magnetic_atom": -0.4}, {"order": "parallel spins", "energy_meV_per_magnetic_atom": 0}]}, "structure": {"cell": {"a": 8.698, "b": 17.976, "c": 9.669}, "sites": [["K", "8g", 0, 0.2416, 0.25], ["K", "8j", 0.1209, 0.4174, 0], ["Am", "4a", 0, 0, 0.25], ["P", "8j", 0.203, 0.1291, 0], ["S", "8j", 0.0285, 0.8958, 0], ["S", "8j", 0.2451, 0.2403, 0], ["S", "16k", 0.2046, 0.4198, 0.3284]], "relaxed_in": "r²SCAN+rVV10", "starting_structure": "a guess, made by putting other elements into another crystal's structure, with its cell estimated from like compounds, by learned potentials and a fit to DFT's volumes"}, "ground_state": {"method": "r²SCAN+rVV10", "program": "dft", "energy_above_hull_meV_per_atom": 28}, "notes_on_the_results": {"notes": ["By their coarse meshes of k-points, the list's energies can be several meV off.", "The lowest orders that were compared lie within 1 meV per magnetic atom of each other, so in this method the crystal would order only below about 10 K, if at all, unless other pairs of spins couple more strongly.", "The magnetic order is undecided, since the lowest states are too close to rank with confidence. One of them has a net moment of 7.0 μB per formula unit, and the values are for another. Spins are opposed in all of the Am–Am pairs at 4.83 Å. The spins form alternating (011) layers, 4.3 Å apart.", "This is the lowest state found from eight collinear starts. The list's distances and energies, per Am, are from rougher runs with fewer k-points, on the structure relaxed from parallel spins. With the full k-points, and relaxed only where that promised a gain, this state lies 0.7 meV per Am below parallel spins. Relaxing this order promised next to no gain, so its structure is the one to which the parallel start relaxed. The gap depends on the order: in r²SCAN+rVV10 and on the same k-points, another state, with a net moment of 7.0 μB per formula unit, has a gap that is 0.13 eV narrower. The list leaves out further states, from −0.3 up."]}}